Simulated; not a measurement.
{"formula": "TiFe14Al", "space_group": "Cmmm", "property": "electric field gradients and quadrupole couplings", "method": {"name": "r²SCAN", "program": "dft", "known_error": "In our tests on 74 crystals, none a known magnet or with a U, 83 quadrupole couplings lay typically 10% from the measured ones, but small ones can be far off, and in four salts with nearly degenerate d orbitals Fe's Mössbauer splittings were mostly 1.6 to 3 times too large."}, "notes": ["The gradients are for atoms at rest. Vzz is the tensor's principal value of largest size. A coupling is the size of eQVzz/h, for the isotope's tabulated quadrupole moment Q (Stone, IAEA, INDC(NDS)-0833, 2021). A site's number counts its element's sites in the structure's order.", "The gradients are those of the magnetic state, whose order, uneven filling of the orbitals or slight distortion can give a site a gradient or an asymmetry that the structure's symmetry forbids. Where it makes a site's atoms differ, the largest is given. An NQR line leaves out the hyperfine field of that order, which would split it.", "The remaining notes are on the crystal's structure and ground state.", "r²SCAN puts the magnetic metals Cr, Fe and Co too low in energy beside many of their compounds, so one that has been made can seem unstable, most of all where that element is among its competing phases.", "r²SCAN can give a metal moments that are too large, or that the real one lacks, and can choose the wrong order."], "caution": "Some of these results are doubtful; see the notes after them.", "structure": {"cell": {"a": 5.857, "b": 8.102, "c": 8.098}, "sites": [["Ti", "2a", 0, 0, 0], ["Fe", "2c", 0.5, 0, 0.5], ["Fe", "2d", 0, 0, 0.5], ["Fe", "4e", 0.25, 0.25, 0], ["Fe", "4f", 0.25, 0.25, 0.5], ["Fe", "8n", 0, 0.2532, 0.2495], ["Fe", "8o", 0.2483, 0, 0.2574], ["Al", "2b", 0.5, 0, 0]], "relaxed_in": "r²SCAN", "starting_structure": "a calculated one from the Alexandria database"}, "values": {"sites": {"Ti": {"Vzz_1e21_V_per_m2": 2.14, "asymmetry": 0.35, "isotope": "49Ti", "quadrupole_coupling_size_MHz": 12.8, "highest_NQR_line_MHz": 2.7}, "Fe1": {"Vzz_1e21_V_per_m2": -0.04, "asymmetry": 0.71}, "Fe2": {"Vzz_1e21_V_per_m2": 0.89, "asymmetry": 0.0}, "Fe3": {"Vzz_1e21_V_per_m2": 4.8, "asymmetry": 0.92}, "Fe4": {"Vzz_1e21_V_per_m2": 0.43, "asymmetry": 0.26}, "Fe5": {"Vzz_1e21_V_per_m2": 1.73, "asymmetry": 0.23}, "Fe6": {"Vzz_1e21_V_per_m2": 2.41, "asymmetry": 0.73}, "Al": {"Vzz_1e21_V_per_m2": 0.47, "asymmetry": 0.39, "Vzz_axis": "along c", "isotope": "27Al", "quadrupole_coupling_size_MHz": 1.67, "highest_NQR_line_MHz": 0.488}}}, "ground_state": {"method": "r²SCAN", "program": "dft", "energy_above_hull_meV_per_atom": 16, "magnetic_order": "ferrimagnetic"}, "notes_on_the_results": {"notes": ["By Löwdin's projections, Al's p orbital along the axis of Vzz holds 0.99 electrons, and the two across it 0.98 each on average. These counts move charge from anions to cations, so they compare only between sites with like neighbours, and to about 0.03 electron. In our tests an imbalance of under 0.2 electron followed the gradient poorly.", "At Ti, Fe1, Fe2, Fe3, Fe4, Fe5 and Fe6, a coarser mesh of k-points may change the gradient by up to a quarter, or by 0.04 × 10²¹ V/m² where it is small.", "Where the asymmetry is near 1, Vzz's sign and axis say little."]}, "run_times": {"this_property": ["r²SCAN single point with electric field gradients, 2 runs (16 atoms, spin-polarised): 67 s (500 k-points) and 1.8 min (968 k-points) on 16 vCPUs (AMD EPYC).", "r²SCAN single point (16 atoms, 1,152 k-points, spin-polarised): 1.9 min on 16 vCPUs (AMD EPYC).", "Together these used 77 vCPU-minutes."]}}